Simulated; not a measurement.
{"formula": "RhVO4", "space_group": "I4_1md", "property": "infrared spectrum", "method": {"name": "r²SCAN, from the harmonic vibrations at Γ and the Born charges", "program": "dft", "known_error": "In our tests of r²SCAN on 200 measured infrared and Raman lines of 41 crystals, half of the frequencies were within 1.6% and nine in ten within 7%, soft ones worst, but no intensity was compared with a measurement."}, "notes": ["By symmetry, the optical modes are 6B1 + 2B2, seen in Raman spectra alone; 5A1 + 9E, seen in both Raman and infrared spectra; and 2A2, seen in neither.", "Only a few kinds of bond are examined in naming a mode's motion, so it may also stretch others.", "The lines are at their harmonic, transverse frequencies, and a negative one is imaginary. Stability away from Γ wasn't calculated. Intensities are areas, averaged over directions and for a mole of the formula as it's written. A relative one has the largest as 100, and is null where symmetry forbids the line. Brackets give the direction of the field that is absorbed. Only the main shares of the kinetic energy are given."], "caution": "Some of these results are doubtful; see the notes after them.", "values": {"infrared_active_lines": 14, "strongest_line_cm-1": null, "as_calculated_for_the_unstable_structure": {"strongest_line_cm-1": null, "its_intensity_km_per_mol": null, "total_intensity_km_per_mol": 9485, "highest_polar_longitudinal_frequency_cm-1": 811, "lines": [{"frequency_cm-1": -148, "symmetry": "E (⊥ c)", "relative_intensity": 100, "raman_active": true, "kinetic_energy": "V 65%, O 20%", "motion": "stretches V–O"}, {"frequency_cm-1": 138, "symmetry": "B2", "relative_intensity": null, "raman_active": true, "kinetic_energy": "O 100%"}, {"frequency_cm-1": 204, "symmetry": "E (⊥ c)", "relative_intensity": 4, "raman_active": true, "kinetic_energy": "Rh 39%, O 36%, V 25%"}, {"frequency_cm-1": 218, "symmetry": "B1", "relative_intensity": null, "raman_active": true, "kinetic_energy": "Rh 67%, V 26%"}, {"frequency_cm-1": 284, "symmetry": "E (⊥ c)", "relative_intensity": 6, "raman_active": true, "kinetic_energy": "O 57%, Rh 35%"}, {"frequency_cm-1": 294, "symmetry": "B1", "relative_intensity": null, "raman_active": true, "kinetic_energy": "V 63%, Rh 20%, O 18%"}, {"frequency_cm-1": 311, "symmetry": "A1 (∥ c)", "relative_intensity": 15, "raman_active": true, "kinetic_energy": "V 61%, Rh 26%"}, {"frequency_cm-1": 327, "symmetry": "B2", "relative_intensity": null, "raman_active": true, "kinetic_energy": "O 100%"}, {"frequency_cm-1": 333, "symmetry": "A2", "relative_intensity": null, "raman_active": false, "kinetic_energy": "O 100%"}, {"frequency_cm-1": 359, "symmetry": "E (⊥ c)", "relative_intensity": 4, "raman_active": true, "kinetic_energy": "V 44%, O 28%, Rh 28%"}, {"frequency_cm-1": 379, "symmetry": "E (⊥ c)", "relative_intensity": 3, "raman_active": true, "kinetic_energy": "O 58%, Rh 22%, V 20%"}, {"frequency_cm-1": 418, "symmetry": "A2", "relative_intensity": null, "raman_active": false, "kinetic_energy": "O 100%"}, {"frequency_cm-1": 482, "symmetry": "A1 (∥ c)", "relative_intensity": 64, "raman_active": true, "kinetic_energy": "O 87%", "motion": "stretches V–O"}, {"frequency_cm-1": 485, "symmetry": "E (⊥ c)", "relative_intensity": 5, "raman_active": true, "kinetic_energy": "O 92%"}, {"frequency_cm-1": 509, "symmetry": "E (⊥ c)", "relative_intensity": 20, "raman_active": true, "kinetic_energy": "O 94%"}, {"frequency_cm-1": 513, "symmetry": "B1", "relative_intensity": null, "raman_active": true, "kinetic_energy": "O 91%"}, {"frequency_cm-1": 539, "symmetry": "A1 (∥ c)", "relative_intensity": 10, "raman_active": true, "kinetic_energy": "O 77%, Rh 23%"}, {"frequency_cm-1": 557, "symmetry": "E (⊥ c)", "relative_intensity": 0, "raman_active": true, "kinetic_energy": "O 98%"}, {"frequency_cm-1": 607, "symmetry": "B1", "relative_intensity": null, "raman_active": true, "kinetic_energy": "O 94%"}, {"frequency_cm-1": 617, "symmetry": "A1 (∥ c)", "relative_intensity": 0, "raman_active": true, "kinetic_energy": "O 99%"}, {"frequency_cm-1": 683, "symmetry": "B1", "relative_intensity": null, "raman_active": true, "kinetic_energy": "O 97%", "motion": "stretches V–O"}, {"frequency_cm-1": 739, "symmetry": "E (⊥ c)", "relative_intensity": 22, "raman_active": true, "kinetic_energy": "O 88%", "motion": "stretches V–O"}, {"frequency_cm-1": 804, "symmetry": "A1 (∥ c)", "relative_intensity": 4, "raman_active": true, "kinetic_energy": "O 94%", "motion": "stretches V–O"}, {"frequency_cm-1": 809, "symmetry": "B1", "relative_intensity": null, "raman_active": true, "kinetic_energy": "O 95%", "motion": "stretches V–O"}]}}, "structure": {"cell": {"a": 6.483, "c": 5.781}, "sites": [["Rh", "4a", 0, 0, 0], ["V", "4a", 0, 0, 0.5186], ["O", "8b", 0, 0.3096, 0.5218], ["O", "8b", 0, 0.299, 0.9826]], "relaxed_in": "r²SCAN", "starting_structure": "a calculated one from the Alexandria database"}, "ground_state": {"method": "r²SCAN", "program": "dft", "energy_above_hull_meV_per_atom": 24, "magnetic_order": "none"}, "notes_on_the_results": {"notes": ["The mode at 148i cm⁻¹ would give the strongest line if its frequency were real. No line or strength counts as a value, since the structure is unstable.", "The Born charges, as means over directions and each element's atoms, are 0.88 for Rh, 8.02 for V and −2.23 for O. A line's dipole needn't follow from the mean Born charges, since their principal values run from 0.12 to 1.92 for Rh and from −5.53 to −0.69 for O.", "An imaginary frequency means that in r²SCAN the crystal would distort along that vibration. Moving the atoms along the vibration at 148i cm⁻¹ would lower the space group to Cc or Cm, or further, depending on how its components are combined.", "The remaining notes are on the crystal's structure and ground state.", "The crystal lies 24 meV per atom above another structure of this formula, one from our own calculations in space group Cmcm.", "In r²SCAN, a gap as narrow as this crystal's is often half the real one, or less."]}, "run_times": {"this_property": ["r²SCAN DFPT Γ-point phonons, permittivity and Born charges with their ground state (12 atoms, 7×7×7 k-mesh, further k-points of its own for the field's response): 70 s on 16 vCPUs (AMD EPYC)."]}}